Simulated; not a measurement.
{"formula": "Cu3VO4", "space_group": "I-42m", "property": "spin–orbit splittings at the band edges", "method": {"name": "r²SCAN with spin–orbit coupling", "program": "dft", "known_error": "In our tests on 11 semiconductors with no atom heavier than tellurium, r²SCAN's split-off energies were typically 5% under the measured ones (in Carrier and Wei, arXiv:cond-mat/0403409), while its gaps are usually too narrow, and its spin splittings have had only one test against measurement (Sakano et al., arXiv:1205.3005)."}, "notes": ["The bands, and so the gap, were made self-consistent with spin–orbit coupling, with no atom moved.", "Coordinates of k are in the reciprocal axes of the conventional cell.", "The remaining notes are on the crystal's structure and ground state.", "A real form can lie above another if it is made at high pressure or temperature. DFT can also misrank two forms, as r²SCAN puts rutile above anatase, and hcp Co above bcc.", "r²SCAN binds monovalent Cu in oxides too weakly against divalent Cu and the metal, by about 0.1 eV for each Cu atom in our test against measurement. So it makes Cu₂O unstable against CuO and Cu, though the real one is stable.", "r²SCAN puts Cu's and Ag's filled d levels too high, so such a compound's gap is typically 0.8 to 1.5 eV too narrow, and can close."], "caution": "The crystal's structure or ground state is in some doubt; see the notes after the results.", "structure": {"cell": {"a": 4.534, "c": 8.929}, "sites": [["Cu", "2a", 0, 0, 0], ["Cu", "4d", 0, 0.5, 0.25], ["V", "2b", 0, 0, 0.5], ["O", "8i", 0.2242, 0.2242, 0.3866]], "relaxed_in": "r²SCAN", "starting_structure": "a calculated one from the Materials Project"}, "values": {"r²SCAN_gap_without_the_coupling_eV": 0.43, "r²SCAN_gap_with_the_coupling_eV": 0.42, "valence_top_at": "near k = (0.44, 0, 0)", "conduction_bottom_at": "Γ", "valence_spin_splitting_meV": 12, "conduction_spin_splitting_meV": 0, "conduction_spin_splitting_coefficient_α_eV_Å": "under 0.05"}, "measured": ["Measured: optical gap 1.17 eV (roughly, at an unstated temperature, by diffuse reflectance, on a powder)."], "ground_state": {"method": "r²SCAN", "program": "dft", "energy_above_hull_meV_per_atom": 53, "magnetic_order": "none"}, "notes_on_the_results": {"notes": ["Without the coupling, neither edge is a threefold level that lies clear of the other bands, so no split-off energy is given.", "Spins at the valence edge: the band's two branches lie 12 meV apart. The edge is a valley away from the k-points at which time reversal makes them meet, so it has no Rashba coefficient. Of such points the band comes nearest to the edge at Γ, 126 meV lower, near which its branches part by 2αk, with α of 0.07 eV Å across [0 0 1] and next to nothing along it.", "Spins at the conduction edge: the band's two branches lie within 1 meV of each other. Near Γ they have no splitting that is linear in k, or one with a coefficient under 0.05 eV Å.", "The remaining notes are on the crystal's structure and ground state.", "Another structure of this formula, one built by analogy with a form of Ag₃VO₄, in space group C2/c, lies 24 meV per atom below the crystal."]}, "run_times": {"this_property": ["r²SCAN+SOC single point with band energies (8 atoms, 147 k-points, with a search for the band edges): 33 s on 16 vCPUs (AMD EPYC)."]}}